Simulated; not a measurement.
{"formula": "AgGaGeS4", "space_group": "I-4", "property": "point defect", "of": {"defect": "N on S's site"}, "method": {"name": "DD-RSH-CAM supercell at one k-point, with the atoms held where r²SCAN left them after a search in PBEsol, and corrected for its size", "program": "VASP 6.6.1, with our DFT code for the band gap and the permittivities, and pydefect 0.10.1 for the correction", "known_error": "Four deep acceptors' levels were 0.4 to 1.2 eV deeper than measured."}, "notes": ["Charges from +3 to −1 were calculated, in a supercell of 56 atoms whose images lie 11.5 Å apart. There, at one mean-value k-point, away from Γ, VASP relaxed 17 defect structures with PBEsol, and then, with r²SCAN, the best at each charge that the defect held. A relaxation stops, often at its first step in the second functional, once it is predicted to gain under 4 meV more in the first or 8 meV in the second, and that gain is counted. One that runs out of steps may have up to 50 meV left. The size correction (after Kumagai and Oba) uses a static permittivity of 8.4 to 8.8 by axis.", "Only the nearest neighbours are listed, so longer bonds may be left out.", "The remaining notes are on the crystal's structure and ground state.", "r²SCAN puts Cu's and Ag's filled d levels too high, so such a compound's gap is typically 0.6 to 1.1 eV too narrow, and can close."], "caution": "Some of these results are doubtful; see the notes after them.", "structure": {"cell": {"a": 5.737, "c": 9.675}, "sites": [["Ag", "2a", 0, 0, 0], ["Ga", "2b", 0, 0, 0.5], ["Ge", "2c", 0, 0.5, 0.25], ["S", "8g", 0.2187, 0.2435, 0.3646]], "relaxed_in": "r²SCAN", "starting_structure": "a calculated one from the Alexandria database"}, "values": {"host_band_gap_eV": 3.74, "stable_charges": null, "transition_levels": [{"charges": "+2/0", "above_valence_band_eV": null, "below_conduction_band_eV": null}, {"charges": "0/-1", "above_valence_band_eV": 1.55, "below_conduction_band_eV": 2.19}]}, "ground_state": {"method": "r²SCAN", "program": "our DFT code", "energy_above_hull_meV_per_atom": 0, "magnetic_order": "none"}, "notes_on_the_results": {"notes": ["VASP then ran DD-RSH-CAM on five of the defect's structures and on the perfect cell, with the atoms held. Those are the states that were stable in r²SCAN or might become so, and the hybrid hasn't tested any other charge. The valence-band top is the perfect cell's highest level, moved by r²SCAN's step from its k-point to the true top, and the gap of 3.7 eV is DD-RSH-CAM's by our DFT code. DD-RSH-CAM's share of exact exchange falls from 100% at short range to 17% at long range, which is the inverse of the crystal's electronic permittivity, and is half way between at 0.4 Å.", "The study in r²SCAN has these doubts. The closed shell at a charge of +1 came out unstable beside a stable open one, from whose structure it wasn't started. So a lower form or spin of it may have been missed, and its energy and levels aren't settled. The hybrid ran only on its structures, so a level beside a charge of +1 isn't settled here either.", "As the Fermi level rises through the gap, the defect's charge seems to go from +2 to 0, then −1. (+2/0) isn't settled, and came out 0.47 eV above the valence-band top and 3.27 eV below the conduction-band bottom. It takes more than one electron at once (negative U), and there the charge +1 lies 0.46 eV higher. (0/−1) lies 1.55 eV above the valence-band top and 2.19 eV below the conduction-band bottom.", "Counting from the valence-band top, the study from r²SCAN's energies, in HSE06's gap of 3.1 eV, has (+2/0) at 0.02 eV; (0/−1) at 1.08 eV. That puts (+2/0) 3.05 eV and (0/−1) 1.99 eV below HSE06's conduction-band bottom. Not all of that study's levels are settled.", "At a charge of −1, it has 1 Ge at 1.79 Å, 1 Ga at 1.86 Å and 1 Ag at 2.21 Å, where S had 1 Ge at 2.23 Å, 1 Ga at 2.29 Å and 1 Ag at 2.55 Å, and lies 0.4 Å off the site. At a charge of 0, with one unpaired electron and 77% of the atoms' spin on one N, it has 1 Ge at 1.86 Å, 1 Ga at 1.91 Å and 1 Ag at 2.18 Å, where S had 1 Ge at 2.23 Å, 1 Ga at 2.29 Å and 1 Ag at 2.55 Å, and lies 0.5 Å off the site. At a charge of +2, with one unpaired electron and 84% of the atoms' spin on one N and one S, it has 1 S at 1.69 Å, 1 Ge at 1.92 Å and 1 Ga at 2.00 Å, where S had 1 Ge at 2.23 Å, 1 Ga at 2.29 Å and 1 Ag at 2.55 Å (of which 1 Ag is now 4.06 Å away), and lies 1.1 Å off the site, and one S atom has moved 1.0 Å towards the defect's site.", "At a charge of +2, DD-RSH-CAM leaves a force of 1.0 eV/Å, net of any in the perfect cell, on an atom, so that state might gain up to some tenths of an eV by relaxing.", "The remaining notes are on the crystal's structure and ground state.", "Learned potentials relaxed some other structures of this formula and put them higher, and DFT didn't calculate them, so one may still be lower."]}, "run_times": {"this_property": ["Our DFT code, r²SCAN DFPT permittivity and Born charges with their ground state (7 atoms, 5×5×5 k-mesh, further k-points of its own for the field's response): 9 s on 16 vCPUs (AMD EPYC).", "Our DFT code, RPA@r²SCAN dielectric matrix at one q-point with its ground state (7 atoms, 4 k-points, 664 empty bands, 150 eV screening cutoff): 6 s on 16 vCPUs (AMD EPYC).", "Our DFT code, DD-RSH-CAM single point (7 atoms, 4×4×4 k-mesh): 29 s on 16 vCPUs (Intel Xeon).", "Our DFT code, DD-RSH-CAM's screened stand-in single point with band energies (7 atoms, 4×4×4 k-mesh, bands at 3 k-points): 68 s on 16 vCPUs (Intel Xeon).", "Our DFT code, r²SCAN single point (7 atoms, 4×4×4 k-mesh): 5 s on 4 vCPUs (AMD EPYC).", "Our DFT code, HSE06 single point with band energies (7 atoms, 4×4×4 k-mesh, bands at 3 k-points): 47 s on 16 vCPUs (AMD EPYC).", "Our DFT code, r²SCAN single point with band energies (7 atoms, 5×5×5 k-mesh, bands at 4 k-points): 8 s on 4 vCPUs (AMD EPYC).", "Our DFT code, r²SCAN DFPT Γ-point phonons, permittivity and Born charges with their ground state (7 atoms, 5×5×5 k-mesh, further k-points of its own for the field's response): 24 s on 16 vCPUs (AMD EPYC).", "pydefect, finite-size charge corrections, 22 runs: 2 to 4 s each on 4 vCPUs, summing to 56 s.", "Its runs, timed or not, include those on the perfect crystal, and the semilocal search for the defect's structures."]}}